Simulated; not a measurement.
{"formula": "GdO(OH)", "space_group": "P2_1/m", "property": "relaxed structure and formation energy", "method": {"name": "r²SCAN", "program": "dft", "known_error": "On oxides and halides in our tests, it missed measured formation enthalpies by 0.07 eV per atom and volumes by 1% on average. Its competing phases and elements may have used any of our builds. Put on one zero, their energies agreed within 0.13 meV per atom in nine of ten, but about one magnetic run in fifty ended in another state."}, "notes": ["A learned potential took the relaxation's first steps, and DFT finished it. No distortion of lower symmetry was looked for, except any that an order of spins or orbitals brings, so the crystal may be unstable against one.", "The hull is built from a list of measured and predicted phases of these elements, in the same method. Most of those were relaxed by a learned potential and then loosely by DFT, which in a few left the potential's cell as it was.", "The formation energy leaves out zero-point energy, which matters with so much hydrogen.", "A label such as O1 counts that element's sites, in the structure's order.", "The formation energy is relative to ferromagnetic hcp Gd, O₂ molecules and H₂ molecules.", "The relaxed crystal is itself among the listed phases, one from the Materials Project.", "The gap in r²SCAN is typically 20 to 30% too narrow, by our tests.", "r²SCAN can choose the wrong magnetic order, or give one to a crystal that really has none."], "caution": "Some of these results are doubtful; see the notes after them.", "structure": {"cell": {"a": 4.342, "b": 3.711, "c": 6.079, "beta": 108.7}, "sites": [["Gd", "2e", 0.1673, 0.25, 0.31], ["O", "2e", 0.7357, 0.25, 0.4528], ["O", "2e", 0.7467, 0.25, 0.9387], ["H", "2e", 0.5198, 0.25, 0.9252]], "relaxed_in": "r²SCAN", "before_relaxation": {"source": "a guess, made by putting other elements into another crystal's structure, and relaxing or resizing it with learned potentials", "space_group": "P2_1", "cell": {"a": 4.27, "b": 3.721, "c": 6.076, "beta": 107.77}, "sites": [["Gd", "2a", 0.1691, 0, 0.3082], ["O", "2a", 0.2602, 0.4905, 0.0586], ["O", "2a", 0.262, 0.4974, 0.5427], ["H", "2a", 0.4831, 0.551, 0.0648]]}}, "values": {"formation_energy_eV_per_atom": -2.782, "energy_above_hull_meV_per_atom": 0, "cohesive_energy_eV_per_atom": 5.79, "band_gap_eV": 4.38, "gap_is_direct": false, "least_direct_gap_eV": 4.45, "density_g_per_cm3": 6.81, "volume_Å3_per_atom": 11.6, "magnetic_order": "antiferromagnetic", "kind_of_order_is_decided_in_this_method": true, "net_moment_μB_per_formula_unit": 0.0, "dimensions_of_bonding": 3, "is_polar": false, "nearest_neighbours_Å": {"O–H": 0.96, "Gd–O": 2.3}, "neighbours": {"Gd": "7 O at 2.30 to 2.50 Å", "O1": "4 Gd (3 at 2.30 and 1 at 2.34 Å)", "O2": "1 H at 0.96 Å and 3 Gd (1 at 2.41 and 2 at 2.50 Å)", "H": "1 O at 0.96 Å, facing 2 O at 2.47 Å (O–H···O 123°)"}, "shortest_distances_of_other_pairs_Å": {"Gd–Gd": 3.58}, "lowest_mixture_of_other_formulas": [{"formula": "Gd(OH)3", "space_group": "P6_3/m", "share_of_atoms": 0.583, "formation_energy_eV_per_atom": -2.065, "structure_is_from": "the Materials Project"}, {"formula": "Gd2O3", "space_group": "Ia-3", "share_of_atoms": 0.417, "formation_energy_eV_per_atom": -3.722, "structure_is_from": "the Materials Project"}], "energy_above_that_mixture_meV_per_atom": -27}, "notes_on_the_results": {"notes": ["The crystal's relaxation began in space group P2_1 with 8 atoms in the primitive cell, and ended within 0.03 Å of the higher symmetry of space group P2_1/m.", "Through its 7 O, Gd shares edges with 8 Gd, and corners with 2 Gd.", "Another structure of this formula, one built by analogy with a form of NdO₂H, in space group P2_1, is level with the crystal, and has nearly the same volume.", "The band gap is indirect, from the zone-boundary point k = (0, 0, 0.5) to Γ. The least direct gap lies at Γ. Here k is in the reciprocal axes of the conventional cell."]}, "run_times": {"relaxation_and_ground_state": ["The learned potential PET-OMat, first guess at the structure, which DFT may not use (8 atoms): 8 s on 4 vCPUs (AMD EPYC).", "r²SCAN single point, 16 runs (spin-polarised): from 15 s to 29 s (both of those: 8 atoms, 96 k-points, light settings) on 4 vCPUs (Intel Xeon), summing to 5.8 min.", "r²SCAN relaxation, 5 runs (8 atoms, spin-polarised): from 4 s (96 k-points, 3 steps) to 36 s (96 k-points, 11 steps) on 16 vCPUs, summing to 93 s.", "r²SCAN single point with band energies, 2 runs (8 atoms, 400 k-points, spin-polarised): 15 s (bands at 29 k-points) and 70 s (bands at 329 k-points) on 16 vCPUs (Intel Xeon).", "Together these used 71 vCPU-minutes."]}}